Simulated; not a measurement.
{"formula": "Li4Ni3Mn(PO4)4", "space_group": "Pm", "property": "magnetic ordering temperature, exchange couplings and magnons", "method": {"name": "r²SCAN+U (U = 2.4 eV on Ni and 1.7 eV on Mn) fit to collinear orders' energies, with a classical Monte Carlo", "program": "The DFT code and UppASD 6.0.2", "known_error": "On oxides and fluorides with a U it was mostly too low, and came within a quarter of the measured ordering temperature for 7 of 9 in our first test but only 1 of 11 in a second, where it gave 0.1 to 2 times the measured one, and it was far too high for a ferromagnetic iodide."}, "notes": ["The couplings are from the energies of collinear orders, with the relaxed crystal held. 22 runs were made, in cells of up to 56 atoms. The k-meshes have 16 to 36 points.", "In a ferrimagnet the Curie–Weiss temperature describes only the susceptibility far above the transition, and says little about the transition itself.", "The Curie–Weiss temperature is much rougher than an ordering temperature, and can have the wrong sign where couplings compete.", "A coupling's neighbours are the number of such pairs that an atom of its first site has, on average.", "With a U the couplings and magnons may still be too strong. Classical spins order too low, which can hide that in the temperature.", "An element's sites are numbered as they come in the structure.", "The remaining notes are on the crystal's structure and ground state.", "In our tests on oxides, the gap in r²SCAN with a U missed measured ones by 0.5 eV on average, and was about as often too wide as too narrow.", "r²SCAN+U can choose the wrong magnetic order, or give one to a crystal that really has none."], "values": {"curie_temperature_K": 32, "mean_field_temperature_K": 49, "curie_weiss_temperature_K": -37, "model_keeps_the_order": true, "magnon_bandwidth_meV": 15, "spin_wave_stiffness_meV_Å2": 86, "exchange_stiffness_pJ_per_m": 0.37, "mean_spins_with_what_they_induce_μB": {"Ni1": 2.0, "Ni2": 2.0, "Ni3": 2.0, "Mn": 5.0}, "chief_couplings": [{"pair": "Ni2–Ni3", "distance_Å": 3.8, "neighbours": 2, "spins": "opposed", "J_meV": -1.47}, {"pair": "Ni2–Ni3", "distance_Å": 3.82, "neighbours": 2, "spins": "opposed", "J_meV": -1.44}, {"pair": "Ni1–Mn", "distance_Å": 3.81, "neighbours": 2, "spins": "opposed", "J_meV": -3.22}, {"pair": "Ni1–Mn", "distance_Å": 3.82, "neighbours": 2, "spins": "opposed", "J_meV": -2.47}, {"pair": "Ni1–Ni1", "distance_Å": 4.69, "neighbours": 2, "spins": "parallel", "J_meV": 0.04}, {"pair": "Ni2–Ni2", "distance_Å": 4.69, "neighbours": 2, "spins": "parallel", "J_meV": 0.11}, {"pair": "Ni3–Ni3", "distance_Å": 4.69, "neighbours": 2, "spins": "parallel", "J_meV": 0.11}, {"pair": "Mn–Mn", "distance_Å": 4.69, "neighbours": 2, "spins": "parallel", "J_meV": -0.11}, {"pair": "Ni1–Ni3", "distance_Å": 5.4, "neighbours": 2, "spins": "opposed", "J_meV": -1.32}, {"pair": "Ni2–Mn", "distance_Å": 5.44, "neighbours": 2, "spins": "opposed", "J_meV": -1.39}, {"pair": "Ni1–Ni2", "distance_Å": 5.47, "neighbours": 1, "spins": "parallel", "J_meV": 0.21}, {"pair": "Ni1–Ni2", "distance_Å": 5.56, "neighbours": 1, "spins": "parallel", "J_meV": -0.15}, {"pair": "Ni1–Ni2", "distance_Å": 5.62, "neighbours": 1, "spins": "parallel", "J_meV": 0.34}, {"pair": "Ni3–Mn", "distance_Å": 5.5, "neighbours": 1, "spins": "parallel", "J_meV": -0.01}, {"pair": "Ni3–Mn", "distance_Å": 5.52, "neighbours": 1, "spins": "parallel", "J_meV": -0.05}, {"pair": "Ni3–Mn", "distance_Å": 5.66, "neighbours": 1, "spins": "parallel", "J_meV": -0.02}]}, "structure": {"cell": {"a": 4.691, "b": 5.914, "c": 10.142, "beta": 89.95}, "sites": [["Li", "2c", 0, 0.249, 0], ["Li", "2c", 0.4959, 0.2508, 0.4917], ["Ni", "1a", 0.0158, 0, 0.7177], ["Ni", "1a", 0.48, 0, 0.2224], ["Ni", "1b", 0.9768, 0.5, 0.272], ["Mn", "1b", 0.5186, 0.5, 0.773], ["P", "1a", 0.5874, 0, 0.9037], ["P", "1a", 0.9133, 0, 0.4019], ["P", "1b", 0.0782, 0.5, 0.582], ["P", "1b", 0.4122, 0.5, 0.0949], ["O", "1a", 0.238, 0, 0.3967], ["O", "1a", 0.2631, 0, 0.8947], ["O", "1a", 0.6997, 0, 0.0466], ["O", "1a", 0.7923, 0, 0.5434], ["O", "1b", 0.2046, 0.5, 0.4414], ["O", "1b", 0.2903, 0.5, 0.954], ["O", "1b", 0.7372, 0.5, 0.0977], ["O", "1b", 0.7543, 0.5, 0.5844], ["O", "2c", 0.2125, 0.2921, 0.6534], ["O", "2c", 0.2736, 0.2924, 0.165], ["O", "2c", 0.7315, 0.2042, 0.8332], ["O", "2c", 0.7733, 0.2062, 0.3305]], "relaxed_in": "r²SCAN+U (U = 2.4 eV on Ni and 1.7 eV on Mn)", "starting_structure": "a calculated one from the Materials Project"}, "ground_state": {"method": "r²SCAN+U", "program": "dft", "energy_above_hull_meV_per_atom": 4, "magnetic_order": "ferrimagnetic"}, "notes_on_the_results": {"notes": ["They are fitted to E = −Σ J e·e over pairs of unit vectors, so a positive J favours parallel spins. There are 16 couplings, out to 5.7 Å, which take in those of longer bonds. The fit misses the energies by 0.00 meV per spin, where those energies span 11 meV per spin.", "All of one atom's couplings add up to: Ni1 +14.5, Ni2 +9.22, Ni3 +8.58, Mn +13.9 meV. In such a sum each counts as positive where it favours this order. In the model, parallel spins lie 11 meV per spin above this order, with the structure held.", "In the model this order is stable against every small turn, so no spiral, canting or other order lies lower.", "The magnons are from linear spin-wave theory without anisotropy. Their stiffness is the geometric mean of three principal values that run from 65 to 130 meV Å².", "With the same couplings, quantum spins that all had one S would have mean-field and Curie–Weiss temperatures (S + 1)/S times as large as these classical ones. But the model's moments differ in size, and if the real spins do too, no such factor holds."]}, "run_times": {"this_property": ["r²SCAN+U single point, 22 runs (spin-polarised): from 14 s to 55 s (both of those: 56 atoms, 16 k-points) on 16 vCPUs (Intel Xeon), summing to 10 min.", "UppASD, classical Heisenberg Monte Carlo temperature scan with the model's ground state and spin waves (4 spins and 22 couplings per cell, supercells of some thousands of spins): 19 s on 16 vCPUs (AMD EPYC).", "Together these used 2.8 vCPU-hours."]}}